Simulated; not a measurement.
{"title": "Ligand's substitution by a radical, on α-cristobalite SiO₂(101) with 4.9 single silanols per nm²: first TaCl₅ binds at O–H and loses Cl as HCl; and in this step the radical OH replaces the grafted group's Cl, which leaves as a radical", "sort": "ligand's substitution by a radical", "process": "Steps of this sort occur in a plasma's half-cycle of atomic layer deposition. These molecules and this surface are one of many combinations that were calculated for comparison, and need not be a working process.", "equation": "O–TaCl₄* + OH → O–TaCl₃(OH)* + Cl", "notation": "A star marks what is bound to the surface. The atoms before a grafted atom count the surface's hydrogens that its ligands have taken, and it may be bonded to more.", "surface": "α-cristobalite SiO₂(101) with 4.9 single silanols per nm², carrying the product of O–H* + TaCl₅ → O–TaCl₄* + HCl. Its Ta atom is bonded to one O and one OH of the face's own", "molecules": ["TaCl₅, tantalum pentachloride", "OH, hydroxyl radical"], "series": [{"series": "on α-cristobalite SiO₂(101) with 4.9 single silanols per nm²: first TaL₅ binds at O–H and loses L as HL; and in this step the radical OH replaces the grafted group's L, which leaves as a radical", "what_changes": "the ligand L", "here": "Cl"}, {"series": "on α-cristobalite SiO₂(101) with 4.9 single silanols per nm²: first TaCl₅ binds at O–H and loses Cl as HCl; and in this step the radical R replaces the grafted group's Cl, which leaves as a radical", "what_changes": "the radical R", "here": "OH"}], "method": {"slab": "The slab was cut from the bulk crystal, with two sheets of tetrahedra. Its lowest layers are held at the bulk's places, and their cut bonds are capped with H. Its top was annealed with the learned potential PET-MAD-S 1.6, and r²SCAN+rVV10 then chose among several forms. The cell has r²SCAN+rVV10's own lattice constants. For this record DFT relaxed all but the 40 held atoms of the slab's 116 (TaSi₃₂H₁₅O₆₄Cl₄), in a periodic cell of 12.86 by 12.86 Å at 99° (1.63 nm²) that is 27.5 Å high. Any DFT that went into making the slab beforehand, as for its lattice constants, was done in our DFT code, another plane-wave PAW code.", "dft": "Plane-wave PAW DFT in VASP 6.6.1, with a cutoff of 500 eV, the Γ point alone, Gaussian smearing of 0.01 eV and a dipole correction. Each gas is one molecule in a box, at the same cutoff. The PAW datasets are VASP's Cl_h, H_GW, O_GW_new, Si and Ta_sv_GW, whose projectors are applied in real space on slabs. Structures were converged on r²SCAN+rVV10's own forces, to 0.03 eV/Å unless a doubt says otherwise, by our optimiser, in which a learned potential only chooses the next point, or for some of this step's minima by a preconditioned L-BFGS on DFT's forces alone. Each energy is then a single point from a fresh start, with its total moment held at a whole number. Where a closed shell on a slab had orbitals that polarise easily, or a narrow gap, a start with opposed moments was tried too, and a triplet if that won, if the gap was narrow or, in r²SCAN+rVV10, if one atom had filled and empty levels close together. A molecule with a small gap was tried at other total moments. Other methods began from r²SCAN+rVV10's moments, and on a slab kept an open shell's total. The lowest state is given, and that search can miss a lower one. The values in HSE06-D3(BJ), rev-vdW-DF2 and RPBE are such single points on r²SCAN+rVV10's structures, and not those methods' own minima or saddles. RPBE has no dispersion term, so can put a state that dispersion binds, as it does a large adsorbed molecule, far too high. Short launches in RPBE start each run, seed its spins, and print the charges of r²SCAN+rVV10's orbitals, which they then hold still. Their energies and forces, of which VASP can warn, aren't used.", "search": "The radical was set down by rule at the 2 most open sites, and the path was sought in DFT from there. A wider search, with a learned potential, gave no path that DFT followed without other bonds changing. Each saddle has a negative curvature in DFT, and was followed down on both sides. Another path, or another reaction altogether, may exist.", "zero_point_terms": "They are harmonic, from the vibrations of 10 atoms at and around the reacting bonds, with all the others held. Each is for r²SCAN+rVV10's own states, and needn't suit a method whose value is between others. DFT's are from central differences of 0.03 Å, which soften the turning of an X–H, so that a free H₂'s or HF's reads up to about 200i cm⁻¹. "}, "known_errors": ["This sort of step hasn't been checked against measurements. Where 17 of our saddles' energies from the gas were set against experiments, mostly for small molecules on silicon and metals, r²SCAN+rVV10 was off by 0.38 eV on average (70% of their mean size), and too low in 16. On the same structures the error was 0.30 eV (55%) in rev-vdW-DF2, 0.28 eV (51%) in RPBE. These checks, and any counts of repeated searches, are from calculations in our DFT code, another code. On our DFT code's structures for 81 cases, VASP's barriers and energies differed from that code's by a mean 0.016 eV in r²SCAN+rVV10 (1.4% of their mean size), by 0.009 eV or less in HSE06-D3(BJ) and RPBE (under 1%), and by 0.031 eV in rev-vdW-DF2 (3%). In the 38 quickest of 64 cases that were repeated whole, r²SCAN+rVV10's values differed by a median 0.013 eV (1%). But three of those searches ended with another path or site, and had values up to fourfold, or 1.5 eV, apart.", "In our DFT code, a finer k-mesh moved barriers and reaction energies by under 0.01 eV on average (under 1%), and by 0.17 eV at most.", "Energies are electronic ones, extrapolated to no smearing, with no zero-point, thermal or entropy terms and no spin–orbit coupling. They hold for this slab and coverage, and the slab's size wasn't varied for this case."], "doubts": ["Some of these results are doubtful; see the notes after them."], "reacting_bonds": {"site_and_mechanism": "at the grafted Ta", "bonds_to_form": ["Ta112–O117"], "bonds_to_break": ["Ta112–Cl114"]}, "outcome": "Two saddles were found on the path. The path's largest rise is from the path's end to the products apart.", "values": [{"quantity": "barrier", "definition": "The energy of saddle 2 less that of intermediate 3. It's the path's largest rise from a minimum to a later saddle. In HSE06-D3(BJ) and RPBE, another of the path's saddles or minima gives a larger value, which is the one given.", "eV": null}, {"quantity": "saddle's energy from the gas", "definition": "The energy of saddle 1 less that of the reactants apart. It's negative where the saddle lies below the gas's level.", "eV": {"r²SCAN+rVV10": -0.01, "HSE06-D3(BJ)": 0.12, "rev-vdW-DF2": -0.15, "RPBE": 0.18}, "agreement": "The slab's 3 methods with dispersion disagree on the sign, and span 0.27 eV.", "zero_point_term_to_add_eV": {"r²SCAN+rVV10": 0.08}}, {"quantity": "reverse barrier", "definition": "The energy of saddle 1 less that of the path's end. It's the largest such rise on the way back from the path's end.", "eV": {"r²SCAN+rVV10": 1.26, "HSE06-D3(BJ)": 1.29, "rev-vdW-DF2": 1.36, "RPBE": 1.25}, "agreement": "The slab's 3 methods with dispersion span 0.10 eV, or 8% of r²SCAN+rVV10's value.", "zero_point_term_to_add_eV": {"r²SCAN+rVV10": -0.03}}, {"quantity": "largest rise", "definition": "Each method's own largest rise from one state to a later one, between the reactants and the products, among the states that it calculated. In r²SCAN+rVV10 it's from the path's end to the products apart.", "eV": null}, {"quantity": "adsorption energy, with the surface already a radical", "definition": "The energy of intermediate 3 less that of the reactants apart. In that state the surface already has unpaired spins, so the gas isn't merely adsorbed. That state is only where the aimed path led.", "eV": null}, {"quantity": "reaction energy", "definition": "The energy of the products apart less that of the reactants apart. It's negative where the step releases energy. The surface after was relaxed from this path's end, and may not be in its lowest form.", "eV": {"r²SCAN+rVV10": -0.69, "HSE06-D3(BJ)": -0.66, "rev-vdW-DF2": -0.78, "RPBE": -0.72}, "agreement": "The slab's 3 methods with dispersion agree on the sign, and span 0.12 eV, or 17% of r²SCAN+rVV10's value. RPBE, without dispersion, has the same sign as r²SCAN+rVV10.", "zero_point_term_to_add_eV": {"r²SCAN+rVV10": 0.09}}, {"quantity": "reaction energy to the lowest product found", "definition": "The same equation's energy, to the lowest product of a separate search over sites and conformers, which a learned potential proposed and DFT relaxed. No path to that product was calculated. This case's series take this value. Its route or site, before it relaxed: at the grafted Ta. In it Ta112 is bonded to O117, O98, Cl113, Cl116, Cl115 and O104; O117 is bonded to H118 and Ta112.", "eV": {"r²SCAN+rVV10": -0.95, "HSE06-D3(BJ)": -0.94, "rev-vdW-DF2": -1.06, "RPBE": -1.05}, "agreement": "The slab's 3 methods with dispersion agree on the sign, and span 0.12 eV, or 13% of r²SCAN+rVV10's value. RPBE, without dispersion, has the same sign as r²SCAN+rVV10."}, {"quantity": "reaction energy before anything leaves", "definition": "The energy of the path's end less that of the reactants apart.", "eV": {"r²SCAN+rVV10": -1.28, "HSE06-D3(BJ)": -1.17, "rev-vdW-DF2": -1.51, "RPBE": -1.07}, "agreement": "The slab's 3 methods with dispersion agree on the sign, and span 0.34 eV, or 27% of r²SCAN+rVV10's value. RPBE, without dispersion, has the same sign as r²SCAN+rVV10.", "zero_point_term_to_add_eV": {"r²SCAN+rVV10": 0.1}}, {"quantity": "desorption energy of what leaves", "definition": "The energy of the products apart less that of the path's end. It includes the surface's relaxation afterwards, and no barrier to it was searched for.", "eV": {"HSE06-D3(BJ)": 0.51, "rev-vdW-DF2": 0.73, "RPBE": 0.36}, "zero_point_term_to_add_eV": {"r²SCAN+rVV10": -0.02}}], "rate_constants": {"about": "log₁₀ of rates in s⁻¹ over one saddle at one site, by harmonic transition-state theory. Each takes its method's energies, and r²SCAN+rVV10's quantum vibrations of the atoms that the zero-point terms cover, with those under 50 cm⁻¹ raised to that. The spread is that of the methods with dispersion. It isn't the whole error, since tunnelling, other paths, anharmonic motion and the other atoms' entropy are left out. None is given where a barrier is too low for the theory, or from a molecule that the method binds by under 3kT. They haven't been checked against measurements, and aren't rates of growth or etching.", "tables": [{"of": "From the gas over saddle 1. It's for a free site and an ideal gas at 1 Torr, and holds while adsorbed molecules mostly desorb again. None is given where they would mostly fill the site.", "rates": [{"celsius": 100, "log10_per_second": {"r²SCAN+rVV10": null, "HSE06-D3(BJ)": 0.4, "rev-vdW-DF2": null, "RPBE": -0.4}}, {"celsius": 200, "log10_per_second": {"r²SCAN+rVV10": 2.4, "HSE06-D3(BJ)": 0.9, "rev-vdW-DF2": null, "RPBE": 0.3}}, {"celsius": 300, "log10_per_second": {"r²SCAN+rVV10": 2.5, "HSE06-D3(BJ)": 1.3, "rev-vdW-DF2": 3.7, "RPBE": 0.8}, "spread_in_decades": 2.4}, {"celsius": 400, "log10_per_second": {"r²SCAN+rVV10": 2.6, "HSE06-D3(BJ)": 1.6, "rev-vdW-DF2": 3.6, "RPBE": 1.2}, "spread_in_decades": 2.0}]}, {"of": "Backwards from the path's end over saddle 1. The molecule can desorb instead, so this doesn't rank gases by how readily they react.", "rates": [{"celsius": 100, "log10_per_second": {"r²SCAN+rVV10": -4.4, "HSE06-D3(BJ)": -4.8, "rev-vdW-DF2": -5.6, "RPBE": -4.2}, "spread_in_decades": 1.2}, {"celsius": 200, "log10_per_second": {"r²SCAN+rVV10": -0.8, "HSE06-D3(BJ)": -1.1, "rev-vdW-DF2": -1.8, "RPBE": -0.7}, "spread_in_decades": 1.0}, {"celsius": 300, "log10_per_second": {"r²SCAN+rVV10": 1.5, "HSE06-D3(BJ)": 1.3, "rev-vdW-DF2": 0.7, "RPBE": 1.6}, "spread_in_decades": 0.8}, {"celsius": 400, "log10_per_second": {"r²SCAN+rVV10": 3.1, "HSE06-D3(BJ)": 2.9, "rev-vdW-DF2": 2.5, "RPBE": 3.2}, "spread_in_decades": 0.6}]}]}, "notes": ["Where two minima follow each other on the path, the saddle between them wasn't located. They can differ in conformation or in bonding.", "HSE06-D3(BJ)'s exact exchange is on VASP's coarser grid (PRECFOCK = Fast). "], "states": {"about": "All of these are r²SCAN+rVV10's, unless a key names another method. An atom's number is its place in the cell, and a bonded neighbour is any atom within about 1.3 times the sum of the covalent radii, which at a saddle can be a mere contact. Energies count from the surface before the step, with any arriving gas far away. An imaginary wavenumber is from DFT's curvature along a direction that the optimiser's model gave, so its size is roughly a lower limit. Stiff vibrations are the harmonic ones above 1300 cm⁻¹, of the atoms around the reacting bonds alone. An atom's moment is that within its Voronoi cell. A slab's gap and edges are those of the whole thin slab at its k-points, surface states and underside included, so they aren't the material's own. Where a molecule has no bound empty level, its LUMO is a state of its box. The dipole is the whole cell's, and is positive where its positive end is on top. Bader's charges are from VASP's smooth valence density, in basins that critic2 found, and in tests lay up to 0.23 e from those of our DFT code (about 6% of Si's, and 10% of H's). ", "in_order": [{"state": "the surface before the step", "is": "a minimum", "lengths_Å": {"Ta112–Cl114": 2.37}, "stiff_vibrations_per_cm": [3506], "bonded_neighbours_Å": {"Ta112": "O98 1.90, O104 2.34, Cl113 2.26, Cl116 2.33, Cl115 2.35, Cl114 2.37", "Cl114": "Ta112 2.37"}, "bader_charges_e": {"Ta112": 2.68, "Cl114": -0.57}, "gap_eV": {"r²SCAN+rVV10": 3.35, "HSE06-D3(BJ)": 4.25}, "band_edges_from_the_vacuum_eV": {"r²SCAN+rVV10": {"highest_filled": -7.97, "lowest_empty": -4.62}, "HSE06-D3(BJ)": {"highest_filled": -8.6, "lowest_empty": -4.35}}, "dipole_e_Å": -0.39}, {"state": "the arriving gas", "is": "a molecule of HO", "stiff_vibrations_per_cm": [3693], "bonded_neighbours_Å": {"O117": "H118 0.97"}, "bader_charges_e": {"O117": -0.61}, "moments_muB": {"molecule": 1.0, "O117": 0.95}, "homo_lumo_gap_eV": {"r²SCAN+rVV10": 2.33, "HSE06-D3(BJ)": 4.09}}, {"state": "the path's start", "is": "a minimum", "energy_eV": -0.14, "lengths_Å": {"Ta112–O117": 4.16, "Ta112–Cl114": 2.36}}, {"state": "intermediate 1", "is": "a minimum", "energy_eV": -0.18, "lengths_Å": {"Ta112–O117": 3.91, "Ta112–Cl114": 2.36}, "stiff_vibrations_per_cm": [3478, 3644], "bonded_neighbours_Å": {"Ta112": "O98 1.90, O104 2.33, Cl113 2.25, Cl116 2.35, Cl114 2.36, Cl115 2.36", "Cl114": "Ta112 2.36", "O117": "H118 0.98"}, "bader_charges_e": {"Ta112": 2.68, "Cl114": -0.56, "O117": -0.66}, "moments_muB": {"cell": 1.0, "O117": 0.91}, "gap_eV": {"r²SCAN+rVV10": 2.29, "HSE06-D3(BJ)": 3.89}, "dipole_e_Å": -0.53}, {"state": "saddle 1", "is": "a saddle", "energy_eV": -0.01, "lengths_Å": {"Ta112–O117": 2.92, "Ta112–Cl114": 2.37}, "angles_deg": {"Cl114–Ta112–O117": 137}, "stiff_vibrations_per_cm": [3564, 3680], "bonded_neighbours_Å": {"Ta112": "O98 1.90, O104 2.46, Cl113 2.25, Cl116 2.34, Cl114 2.37, Cl115 2.40", "Cl114": "Ta112 2.37", "O117": "H118 0.97"}, "bader_charges_e": {"Ta112": 2.67, "Cl114": -0.56, "O117": -0.75}, "moments_muB": {"cell": 1.0, "O117": 0.8, "Cl115": 0.18}, "gap_eV": {"r²SCAN+rVV10": 2.37, "HSE06-D3(BJ)": 3.8}, "dipole_e_Å": -0.25}, {"state": "intermediate 2", "is": "a minimum", "energy_eV": -0.84, "lengths_Å": {"Ta112–O117": 2.05, "Ta112–Cl114": 2.42}}, {"state": "intermediate 3", "is": "a minimum", "lengths_Å": {"Ta112–O117": 1.9, "Ta112–Cl114": 2.62}, "stiff_vibrations_per_cm": [3573, 3785], "bonded_neighbours_Å": {"Ta112": "O117 1.90, O98 1.91, O104 2.43, Cl116 2.32, Cl115 2.41, Cl113 2.54, Cl114 2.62", "Cl114": "Cl113 2.50, Ta112 2.62", "O117": "H118 0.96, Ta112 1.90"}, "bader_charges_e": {"Ta112": 2.75, "Cl114": -0.33, "O117": -1.19}, "moments_muB": {"cell": 1.0, "Cl113": 0.5, "Cl114": 0.45}, "gap_eV": {"r²SCAN+rVV10": 1.56, "HSE06-D3(BJ)": 2.6}, "dipole_e_Å": -0.32, "other_bonds_since_the_reactants": "Cl113–Cl114 formed"}, {"state": "saddle 2", "is": "a saddle", "energy_eV": -0.79, "lengths_Å": {"Ta112–O117": 1.88, "Ta112–Cl114": 3.33}, "angles_deg": {"Cl114–Ta112–O117": 125}, "stiff_vibrations_per_cm": [3527, 3795], "bonded_neighbours_Å": {"Ta112": "O117 1.88, O98 1.89, O104 2.37, Cl116 2.30, Cl115 2.39, Cl113 2.49", "Cl114": "none", "O117": "H118 0.96, Ta112 1.88"}, "bader_charges_e": {"Ta112": 2.76, "Cl114": -0.33, "O117": -1.17}, "moments_muB": {"cell": 1.0, "Cl114": 0.5, "Cl113": 0.45}, "gap_eV": {"r²SCAN+rVV10": 1.61, "HSE06-D3(BJ)": 2.63}, "dipole_e_Å": -0.22}, {"state": "the path's end", "is": "a minimum", "energy_eV": -1.28, "lengths_Å": {"Ta112–O117": 1.85, "Ta112–Cl114": 4.43}, "stiff_vibrations_per_cm": [3383, 3842], "bonded_neighbours_Å": {"Ta112": "O117 1.85, O98 1.91, O104 2.30, Cl116 2.32, Cl115 2.35, Cl113 2.45", "Cl114": "none", "O117": "H118 0.96, Ta112 1.85"}, "bader_charges_e": {"Ta112": 2.78, "Cl114": -0.24, "O117": -1.18}, "moments_muB": {"cell": 1.0, "Cl114": 0.66, "Cl113": 0.3}, "gap_eV": {"r²SCAN+rVV10": 1.68, "HSE06-D3(BJ)": 2.67}, "dipole_e_Å": -0.07}, {"state": "the surface after the step", "is": "a minimum", "lengths_Å": {"Ta112–O117": 1.85}, "stiff_vibrations_per_cm": [3513, 3837], "bonded_neighbours_Å": {"Ta112": "O117 1.85, O98 1.91, O104 2.34, Cl116 2.34, Cl115 2.37, Cl113 2.39", "O117": "H118 0.96, Ta112 1.85"}, "bader_charges_e": {"Ta112": 2.79, "O117": -1.18}, "gap_eV": {"r²SCAN+rVV10": 3.88, "HSE06-D3(BJ)": 4.79}, "band_edges_from_the_vacuum_eV": {"r²SCAN+rVV10": {"highest_filled": -7.57, "lowest_empty": -3.7}, "HSE06-D3(BJ)": {"highest_filled": -8.21, "lowest_empty": -3.42}}, "dipole_e_Å": -0.07}, {"state": "the leaving gas", "is": "an atom of Cl", "bonded_neighbours_Å": {"Cl114": "none"}, "bader_charges_e": {"Cl114": 0.0}, "moments_muB": {"molecule": 1.0, "Cl114": 1.0}}]}, "structures": {"about": "Positions in Å of the reacting groups and the atoms that hold them, with the vacuum along +z. The slab is periodic in its plane, so two bonded atoms may be printed a cell apart. The minima and saddles are r²SCAN+rVV10's.", "the path's start": "O98 1.73 11.27 13.84; O104 4.60 11.28 14.03; Ta112 2.74 11.27 15.44; Cl113 1.00 11.54 16.85; Cl114 2.63 8.91 15.36; Cl115 3.30 13.55 15.45; Cl116 4.42 10.93 17.05; O117 3.22 13.60 18.86; H118 3.63 12.77 18.55", "saddle 1": "O98 1.76 11.27 13.84; O104 4.60 11.30 14.03; Ta112 2.64 11.22 15.52; Cl113 0.72 11.24 16.69; Cl114 2.57 8.86 15.28; Cl115 3.27 13.52 15.39; Cl116 4.44 10.74 16.95; O117 2.71 13.13 17.72; H118 3.65 13.08 17.97", "saddle 2": "O98 1.74 11.27 13.85; O104 4.52 11.33 14.05; Ta112 2.64 11.55 15.48; Cl113 1.11 9.83 16.44; Cl114 2.64 8.23 15.22; Cl115 3.65 13.72 15.36; Cl116 4.22 10.76 16.97; O117 1.39 12.54 16.47; H118 1.54 13.45 16.76", "the path's end": "O98 1.70 11.28 13.81; O104 4.58 11.25 14.01; Ta112 2.75 11.29 15.40; Cl113 2.36 8.88 15.24; Cl114 4.01 7.14 16.27; Cl115 3.39 13.56 15.46; Cl116 4.35 10.69 16.97; O117 1.35 11.58 16.58; H118 1.29 11.73 17.53"}, "notes_on_the_results": {"doubts": ["In intermediate 3 the surface's own atoms have moments of 1.0 μB in all, where they had almost none. So an electron has already passed, or a bond has opened, and any value that counts from that state isn't from the unreacted gas.", "The radical takes a hydrogen bond from a surface OH neither at the path's start nor at its top saddle. "]}, "run_times": ["search for the lowest product with the learned potential PET-MAD and D3(BJ), 2 runs (118 atoms): 374 to 441 s each on 16 vCPUs (AMD EPYC, Intel Xeon).", "first guesses at the step's saddles with the learned potential PET-MAD and D3(BJ) (118 atoms): 357 s on 16 vCPUs (Intel Xeon).", "relaxations with a learned potential, and not DFT (116 atoms): 32 s on one shared H100.", "checks of the proposed structures with the learned potential PET-MAD and D3(BJ) (118 atoms): 40 s on 8 vCPUs (AMD EPYC).", "r²SCAN+rVV10 relaxation in VASP, with the learned potential PET-MAD choosing the steps (112 atoms): 765 s on 16 vCPUs (AMD EPYC).", "r²SCAN+rVV10 single point in VASP, after a rough start in RPBE, 24 runs (112 to 118 atoms): 283 to 1,667 s each on 32 vCPUs (AMD EPYC, Intel Xeon).", "r²SCAN+rVV10 relaxation of a molecule in VASP, with the learned potential PET-MAD choosing the steps, 3 runs (1 to 6 atoms): 153 to 1,090 s each on 8 vCPUs (AMD EPYC).", "r²SCAN+rVV10 single point of a molecule in VASP, after a rough start in RPBE, 3 runs (1 to 6 atoms): 185 to 684 s each on 8 vCPUs (AMD EPYC).", "r²SCAN+rVV10 relaxation in VASP, with the learned potential PET-MAD choosing the steps, 12 runs (116 to 118 atoms): 316 to 5,506 s each on 32 vCPUs (AMD EPYC, Intel Xeon).", "search for the step's paths with the learned potential PET-MAD and D3(BJ) (118 atoms): 10,227 s on 16 vCPUs (AMD EPYC).", "r²SCAN+rVV10 search for saddles and their ends in VASP, with the learned potential PET-MAD choosing the steps, 2 runs (118 atoms): 80,007 to 86,668 s each on 32 vCPUs (AMD EPYC, Intel Xeon).", "rev-vdW-DF2 single point of a molecule in VASP, after a rough start in RPBE, 2 runs (1 to 2 atoms): 167 to 171 s each on 8 vCPUs (AMD EPYC).", "RPBE single point of a molecule in VASP, after a rough start in RPBE, 2 runs (1 to 2 atoms): 65 to 95 s each on 8 vCPUs (AMD EPYC, Intel Xeon).", "HSE06-D3(BJ) single point of a molecule in VASP, after a rough start in RPBE, 2 runs (1 to 2 atoms): 84 to 87 s each on 8 vCPUs (AMD EPYC, Intel Xeon).", "rev-vdW-DF2 single point in VASP, after a rough start in RPBE, 11 runs (116 to 118 atoms): 406 to 1,037 s each on 16 vCPUs (AMD EPYC, Intel Xeon).", "RPBE single point in VASP, after a rough start in RPBE, 11 runs (116 to 118 atoms): 316 to 784 s each on 16 vCPUs (AMD EPYC, Intel Xeon).", "HSE06-D3(BJ) single point in VASP, after a rough start in RPBE, 11 runs (116 to 118 atoms): 632 to 2,525 s each on 32 vCPUs (AMD EPYC, Intel Xeon).", "r²SCAN+rVV10 force constants by finite differences in VASP, 10 runs (116 to 118 atoms): 3,739 to 20,789 s each on 32 vCPUs (AMD EPYC, Intel Xeon).", "r²SCAN+rVV10 force constants by finite differences in VASP, 2 runs (1 to 2 atoms): 604 to 963 s each on 8 vCPUs (Intel Xeon).", "r²SCAN+rVV10 relaxation in VASP, by a preconditioned L-BFGS, 4 runs (117 atoms): 1,936 to 5,903 s each on 32 vCPUs (AMD EPYC, Intel Xeon)."]}